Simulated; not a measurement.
{"formula": "SrZnF4", "space_group": "P2_1/c", "property": "elastic stiffness", "method": {"name": "r²SCAN, from the stresses under strains of about 1% with the atoms relaxed, at 0 K", "program": "dft", "known_error": "In our tests of r²SCAN on semiconductors and insulators without moments, the bulk modulus was typically 6% from the measured one (167 crystals), and the shear modulus 4%, mostly too high (57)."}, "notes": ["The constants are the independent ones, in Voigt's notation, with x along a and y in the plane of a and b.", "The first three moduli are a polycrystal's, as Hill's means of Reuss's and Voigt's bounds, and they give the sound speeds and the Debye temperature. The hydrostatic bulk modulus is a single crystal's, in the limit of zero pressure. The minimum conductivity is Cahill's estimate of what vibrations alone would carry in the same solid fully disordered, at high temperature, and isn't the crystal's.", "An elastically stable crystal can still have unstable vibrations.", "The remaining notes are on the crystal's structure and ground state.", "The gap of a halide in r²SCAN is typically 25 to 35% too narrow, by our tests."], "caution": "The crystal's structure or ground state is in some doubt; see the notes after the results.", "structure": {"cell": {"a": 5.372, "b": 5.622, "c": 5.48, "beta": 94.97}, "sites": [["Sr", "2a", 0, 0, 0], ["Zn", "2d", 0.5, 0, 0.5], ["F", "4e", 0.1862, 0.1418, 0.3931], ["F", "4e", 0.3426, 0.7027, 0.2697]], "relaxed_in": "r²SCAN", "starting_structure": "a calculated one from the Alexandria database"}, "values": {"bulk_modulus_GPa": 80.8, "shear_modulus_GPa": 30.4, "young_modulus_GPa": 81.0, "poisson_ratio": 0.33, "elastically_stable": true, "elastic_constants_GPa": {"C11": 119, "C12": 70.0, "C13": 52.2, "C22": 134, "C23": 67.8, "C33": 110, "C44": 33.8, "C55": 31.3, "C66": 40.2, "C15": 0.9, "C25": -3.3, "C35": 15.5, "C46": -15.2}, "density_g_per_cm3": 4.61, "hydrostatic_bulk_modulus_GPa": 79.1, "bulk_modulus_bounds_GPa": [79.1, 82.6], "shear_modulus_bounds_GPa": [28.1, 32.6], "universal_anisotropy_index": 0.84, "bulk_over_shear_modulus": 2.66, "young_moduli_along_x_y_z_GPa": [78.3, 73.9, 63.9], "linear_compressibilities_along_x_y_z_per_TPa": [4.67, 1.83, 6.14], "longitudinal_sound_speed_km_per_s": 5.13, "transverse_sound_speed_km_per_s": 2.57, "mean_sound_speed_km_per_s": 2.88, "debye_temperature_K": 358, "minimum_lattice_thermal_conductivity_W_per_m_K": 1.0}, "ground_state": {"method": "r²SCAN", "program": "dft", "energy_above_hull_meV_per_atom": 52, "magnetic_order": "none"}, "notes_on_the_results": {"notes": ["The remaining notes are on the crystal's structure and ground state.", "Another structure of this formula, one built by analogy with a form of BaZnF₄, in space group Cmc2_1, lies 37 meV per atom below the crystal.", "Another structure of this formula, a measured one (COD 1529059) in space group I4_1/a, lies 35 meV per atom below the crystal."]}, "run_times": {"this_property": ["r²SCAN relaxation in a fixed cell for the elastic constants, 9 runs (12 atoms, 126 k-points): from 5 s (1 step) to 21 s (4 steps) on 16 vCPUs (Intel Xeon), summing to 1.7 min."]}}